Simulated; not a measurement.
{"formula": "Y2NiPt3Al2", "space_group": "P3m1", "property": "relaxed structure and formation energy", "method": {"name": "r²SCAN", "program": "our DFT code", "known_error": "On alloys and other crystals with few anions or none in our tests, it missed measured formation enthalpies by 0.05 eV per atom and volumes by 1.5% on average. Its competing phases and elements may have used any of our builds. Put on one zero, their energies agreed within 0.13 meV per atom in nine of ten, but about one magnetic run in fifty ended in another state."}, "notes": ["A learned potential took the relaxation's first steps, and DFT finished it. No distortion of lower symmetry was looked for, except any that an order of spins or orbitals brings, so the crystal may be unstable against one.", "The values with spin–orbit coupling rest on a further run, with no atom moved. All the others leave it out. In our tests on six compounds, our DFT code and VASP differed by 0.01 eV per atom on average in the coupling's effect on the formation energy.", "The hull is built from a list of measured and predicted phases of these elements, in the same method. Most of those were relaxed by a learned potential and then loosely by DFT, which in a few left the potential's cell as it was.", "In our tests the cohesive energies of 22 transition metals missed by 0.4 eV per atom on average, and a compound carries its elements' errors in proportion.", "The states at the Fermi level are averaged over about 0.1 eV.", "A label such as Y1 counts that element's sites, in the structure's order.", "The formation energy is relative to hcp Y (ferromagnetic in r²SCAN, unlike the real metal; the moments lower that metal by about 40 meV per Y atom), ferromagnetic fcc Ni, fcc Pt and fcc Al.", "Our list of phases has no other structure of this formula, so none was compared."], "structure": {"cell": {"a": 4.272, "c": 9.193}, "sites": [["Y", "1a", 0, 0, 0], ["Y", "1b", "1/3", "2/3", 0.4925], ["Ni", "1a", 0, 0, 0.3172], ["Pt", "1a", 0, 0, 0.6588], ["Pt", "1b", "1/3", "2/3", 0.179], ["Pt", "1b", "1/3", "2/3", 0.8266], ["Al", "1c", "2/3", "1/3", 0.248], ["Al", "1c", "2/3", "1/3", 0.7446]], "relaxed_in": "r²SCAN", "before_relaxation": {"source": "a calculated one from the Open Quantum Materials Database", "space_group": "P3m1", "cell": {"a": 4.314, "c": 9.207}, "sites": [["Y", "1a", 0, 0, 0], ["Y", "1b", "1/3", "2/3", 0.4919], ["Ni", "1a", 0, 0, 0.3217], ["Pt", "1a", 0, 0, 0.6569], ["Pt", "1b", "1/3", "2/3", 0.1764], ["Pt", "1b", "1/3", "2/3", 0.8282], ["Al", "1c", "2/3", "1/3", 0.2457], ["Al", "1c", "2/3", "1/3", 0.7447]]}}, "values": {"formation_energy_eV_per_atom": -1.089, "energy_above_hull_meV_per_atom": 58, "cohesive_energy_eV_per_atom": 5.73, "band_gap_eV": 0.0, "states_at_fermi_level_per_eV_per_atom": 0.52, "unenhanced_sommerfeld_coefficient_mJ_per_K2_per_mol_of_atoms": 1.22, "density_g_per_cm3": 10.01, "volume_Å3_per_atom": 18.17, "magnetic_order": "none", "formation_energy_with_spin_orbit_eV_per_atom": -1.071, "band_gap_with_spin_orbit_eV": 0.0, "states_at_fermi_level_with_spin_orbit_per_eV_per_atom": 0.51, "dimensions_of_bonding": 3, "is_polar": true, "nearest_neighbours_Å": {"Ni–Al": 2.55, "Pt–Al": 2.55, "Y–Pt": 2.88, "Y–Ni": 2.92}, "neighbours": {"Y1": "1 Ni at 2.92 Å, 7 Pt (3 at 2.94, 3 at 2.97 and 1 at 3.14 Å) and 6 Al (3 at 3.36 and 3 at 3.41 Å)", "Y2": "5 Pt (1 at 2.88, 3 at 2.90 and 1 at 3.07 Å), 3 Ni at 2.95 Å and 6 Al (3 at 3.34 and 3 at 3.38 Å)", "Ni": "3 Al at 2.55 Å, 4 Pt (3 at 2.77 and 1 at 3.14 Å) and 4 Y (1 at 2.92 and 3 at 2.95 Å)", "Pt1": "3 Al at 2.59 Å, 4 Y (3 at 2.90 and 1 at 3.14 Å), 3 Pt at 2.91 Å and 1 Ni at 3.14 Å", "Pt2": "3 Al at 2.55 Å, 3 Ni at 2.77 Å, 4 Y (1 at 2.88 and 3 at 2.97 Å) and 1 Pt at 3.24 Å", "Pt3": "3 Al at 2.58 Å, 4 Pt (3 at 2.91 and 1 at 3.24 Å) and 4 Y (3 at 2.94 and 1 at 3.07 Å)", "Al1": "3 Pt at 2.55 Å, 3 Ni at 2.55 Å and 6 Y (3 at 3.34 and 3 at 3.36 Å) [distorted icosahedron]", "Al2": "6 Pt (3 at 2.58 and 3 at 2.59 Å) and 6 Y (3 at 3.38 and 3 at 3.41 Å) [distorted icosahedron]"}, "lowest_mixture_of_other_formulas": [{"formula": "YPt", "space_group": "Pnma", "share_of_atoms": 0.375, "formation_energy_eV_per_atom": -1.351, "structure_is_from": "the Materials Project"}, {"formula": "YPt3Al2", "space_group": "P6_3/mmc", "share_of_atoms": 0.375, "formation_energy_eV_per_atom": -1.257, "structure_is_from": "OQMD"}, {"formula": "NiAl", "space_group": "Pm-3m", "share_of_atoms": 0.25, "formation_energy_eV_per_atom": -0.676, "structure_is_from": "the Materials Project"}], "energy_above_that_mixture_meV_per_atom": 58}, "notes_on_the_results": {"notes": ["No lower state came from starting with parallel spins."]}, "run_times": {"relaxation_and_ground_state": ["The learned potential PET-OMat, first guess at the structure, which DFT may not use (8 atoms): 7 s on 4 vCPUs (Intel Xeon).", "Our DFT code, r²SCAN single point, 5 runs (8 atoms): from 9 s (243 k-points, light settings) to 25 s (882 k-points) on 4 vCPUs (AMD EPYC), summing to 82 s.", "Our DFT code, r²SCAN relaxation (8 atoms, 300 k-points, 5 steps): 9 s on 16 vCPUs (AMD EPYC).", "Our DFT code, r²SCAN single point with band energies (8 atoms, 405 k-points, bands at 191 k-points): 11 s on 16 vCPUs (AMD EPYC).", "Our DFT code, r²SCAN single point with density of states (8 atoms, 196 k-points, 1,568-point k-mesh for the density of states): 21 s on 4 vCPUs (AMD EPYC).", "Our DFT code, r²SCAN+SOC single point with density of states (8 atoms, 196 k-points, 1,568-point k-mesh for the density of states): 24 s on 16 vCPUs (AMD EPYC).", "Together these used 19 vCPU-minutes."]}}